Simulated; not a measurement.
{"fragment": "SiBr2N(CH3)2", "formula": "SiC2H6NBr2", "face": "ScSi(010)", "about": "Part of a network of reactions for the thermal atomic layer deposition of ScSi on itself. The slab was cut from the crystal at rev-vdW-DF2's lattice (a = 3.975, b = 9.870, c = 3.658 Å), and is 7.6 Å thick, with its lowest 50% of atoms held and Sc and Si outermost. In rev-vdW-DF2 it had the lowest surface energy of 26 endings of 9 low-index faces that aren't polar, each in its smallest cell, at chemical potentials midway between those of the film's equilibria with its two neighbouring solids. In rev-vdW-DF2's tests of this slab with Cl, CO and an adatom, a finer k-mesh than the energies' moved an energy of adsorption by up to 0.01 eV (0.6%), a wider cell (where the site was the same) by 0.007 eV (0.3%), and more held layers by 0.02 eV (1.1%), where the percentages are of those energies' mean size. Its low work function can bring the program's warning of density in the vacuum, but 7.5 Å more vacuum moved the energies of HN(CH₃)₂, CH₃ and Br by at most 0.001 eV (0.1% of their binding).", "method": "Plane-wave PAW DFT. rev-vdW-DF2 made the structures and vibrations, from starts that learned potentials proposed, and r²SCAN+rVV10, optB88-vdW and RPBE are single points on those structures. optB88-vdW is close kin to rev-vdW-DF2, so their agreement shows little, and RPBE has no dispersion, so it binds large fragments too weakly. A star marks what is adsorbed. Each fragment is alone in its cell on a clean face, where a film that grows is crowded and rough. Energies are electronic, with no zero-point energy unless they say so. The slab is Sc32Si32, with its lowest 32 atoms held, in a cell of 1.16 nm² by 27.5 Å, with a dipole correction. Its k-mesh is 2×2 shifted for structures and 3×3 for energies, which are extrapolated from a Gaussian smearing of 0.2 eV. Each energy had a search for lower electronic states. rev-vdW-DF2's also tested for a magnet, and the other methods have spin only where it found one. Free molecules and solids were relaxed in rev-vdW-DF2 too, in cells and meshes of their own, and each method has one cutoff for them and the slab. Atoms count as bonded within 1.22 times the sum of their covalent radii plus 0.1 Å, and hollows of different stacking aren't told apart. Wavenumbers are with the slab held still, so by the reduced mass the stretch of a bond to one of its atoms is too low, by up to about half where that atom is much the lighter.", "search": "The learned potential PET-MAD relaxed 112 starts, which were made by docking it at random sites. It then tried 96 changes to the lowest. Another learned potential relaxed 144 more starts. DFT relaxed 5 of the proposed structures.", "known_errors": ["Against 9 binding energies of H, O and small molecules on Ru, Rh and Ir, derived from measurements, the mean absolute error was 0.33 eV (29% of the mean size) in rev-vdW-DF2, 0.49 (43%) in r²SCAN+rVV10, 0.33 (29%) in optB88-vdW and 0.29 (25%) in RPBE. In rev-vdW-DF2, all of them were too strong. RPBE's error is mostly that of NH₃ and two alkanes, which it binds too weakly or not at all. In rev-vdW-DF2, 7 differences between them of over 0.2 eV (0.61 on average) were 25% off, and 100% had the right sign. So rev-vdW-DF2 missed our pass mark (0.2 eV and 25%, with differences under 50% off and 85% right in sign). Trends between faces are barely tested. No measured case had a halogen, a precursor or a large ligand, or was on Mo or a compound.", "A random 75 early fragments were searched again, about three times as hard and from another seed. In rev-vdW-DF2 that found a state over 0.1 eV lower (3% of a mean formation energy) in 6 of them, by at most 0.8 eV. The larger ones among them had had about 50 to 65 starts on PET-MAD, where later ones have 112."], "first_starts_that_became_something_else_on_PET-MAD": {"SiN(CH3)2* + 2 Br*": 81, "SiBrN(CH3)2* + Br*": 16}, "formation_energy_eV": {"reaction": "2 CH4(g) + NH3(g) + SiH4(g) + 2 HBr(g) → SiBr2N(CH3)2* + 5.5 H2(g)", "rev-vdW-DF2": -2.29, "r²SCAN+rVV10": -2.08, "optB88-vdW": -2.6, "RPBE": -0.29, "range": "2.31 eV, 127% of their mean size (0.52 eV without RPBE)", "signs": "agree"}, "in_rev-vdW-DF2": {"bonded": "N to 1 Sc; Br to 1 Sc (×2)", "bonds_to_the_slab_Å": {"N5–Sc(s)": [2.39], "Br11–Sc(s)": [2.78], "Br12–Sc(s)": [2.77]}, "own_bonds_Å": {"C1–N5": 1.49, "N5–C6": 1.5, "N5–Si10": 1.88, "Si10–Br11": 2.5, "Si10–Br12": 2.48}, "bader_charge_e": -0.89, "bader_charges_e": {"C1": 0.25, "N5": -1.36, "C6": 0.24, "Si10": 1.26, "Br11": -0.66, "Br12": -0.66}, "work_function_eV": {"clean": 2.93, "with_it": 3.26}, "d_band_centre_of_the_bonded_atoms_when_clean_eV": 1.38, "largest_move_of_a_slab_atom_Å": 0.16, "wavenumbers_cm-1": "24 31 48 71 97 101 107 136 167 179 194 219 240 283 326 335 430 547 847 993 1061 1076 1127 1194 1370 1400 1415 1431 1434 1446 2857 2863 2900 2927 3017 3023", "poses_and_their_eV_above_it_on_the_structures_mesh": [["N to 1 Sc; Br to 1 Sc (×2)", 0.0], ["H to 1 Sc (×2); Br to 1 Sc (×2)", 0.3]], "structure_Å": "C1 0.00 0.00 2.94; H2 -0.14 -0.07 4.04; H3 -1.01 0.01 2.49; H4 0.55 -0.88 2.59; N5 0.71 1.25 2.55; C6 -0.13 2.40 3.02; H7 -0.24 2.40 4.12; H8 0.32 3.35 2.70; H9 -1.14 2.30 2.57; Si10 2.21 1.32 3.68; Br11 3.63 -0.52 2.76; Br12 3.30 3.36 2.78; Sc(s) 0.77 1.34 0.15; Sc(s) 3.65 -1.31 0.09; Sc(s) 3.23 4.01 0.09"}, "doubts": ["Some of these results are doubtful; see the notes after them."], "notes_on_the_results": {"doubts": ["In DFT 2 of its 5 starts didn't stay whole, and the lowest of those became SiBrN(CH3)2* + Br*, so this minimum may be a high and short-lived one, whose energy is no guide to how strongly the face binds it."]}, "run_times": ["a search for a fragment's poses with the learned potential PET-MAD (76 atoms): 1,372 s on 16 vCPUs (Intel Xeon).", "relaxations with a learned potential, and not DFT (76 atoms): 18 s on one shared H100.", "rev-vdW-DF2 relaxation of a slab, 6 runs (64 to 76 atoms): 66 to 820 s each on 16 vCPUs (AMD EPYC, Intel Xeon).", "rev-vdW-DF2 single point on a slab, with a search for lower electronic states, 3 runs (64 to 76 atoms): 44 to 545 s each on 16 vCPUs (AMD EPYC, Intel Xeon).", "r²SCAN+rVV10 single point on a slab, with a search for lower electronic states, 2 runs (64 to 76 atoms): 266 to 309 s each on 16 vCPUs (Intel Xeon).", "optB88-vdW single point on a slab, with a search for lower electronic states, 2 runs (64 to 76 atoms): 57 to 86 s each on 16 vCPUs (AMD EPYC, Intel Xeon).", "RPBE single point on a slab, with a search for lower electronic states, 2 runs (64 to 76 atoms): 38 to 111 s each on 16 vCPUs (AMD EPYC, Intel Xeon).", "rev-vdW-DF2 force constants of an adsorbate by finite differences in the DFT code, 2 runs (76 atoms): 553 to 696 s each on 16 vCPUs (AMD EPYC, Intel Xeon)."]}